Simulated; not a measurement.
{"formula": "LaY5Al6", "space_group": "Immm", "property": "orbital make-up of the electronic states", "method": {"name": "r²SCAN, with Löwdin's projections of the states", "program": "our DFT code", "known_error": "In our tests on 61 crystals, our DFT code and VASP agreed within 0.05 eV on a centre and 1 point on a share nine times in ten, but another choice of orbitals often changes a share by 10 to 60% of itself, and typically moves a centre by 0.1 eV, or by 0.3 for an early metal's d and 0.7 for a metal's p."}, "notes": ["Our DFT code projects the states on free atoms' orbitals, made orthogonal by Löwdin's method, and our own script averages over energy, so counts and shares are approximate.", "A shell's centre is the mean energy of the middle 80% of its filled states, over all its element's atoms, and its marks are the means around their 10% and 90% points. Its count includes its share of the bonds, so a formally empty shell has one too.", "Energies are from the Fermi level, and states are counted down to −12 eV, or −17 for La 5d, Y 4d and Al 3p. A shell may have gaps between its marks, so its centre is a mean and needn't be a level. Weight in a distant band can pull a mark far out, and the centre too.", "Densities of states are of both spins, and are converged to about 5%, except beside narrow peaks and in dips. Those at the Fermi level are averaged over about 0.1 eV, so beside a steep edge they take in its tail.", "The rest of the states lies in shells that aren't named, such as most elements' outer s, or in no orbital, as between the atoms. Most metals' empty p shells aren't projected on, so their neighbours' counts and shares take in part of that weight.", "The d shells of La and Y are wide enough to take in part of the neighbours' states, so their weight in the filled states and at the Fermi level can be too high.", "The f shell of La is empty in the free atom, so its count is mixed in from other states, and its weight in the filled states and at the Fermi level depends much on the projection."], "structure": {"cell": {"a": 5.166, "b": 7.207, "c": 15.497}, "sites": [["La", "2a", 0, 0, 0], ["Y", "2d", 0.5, 0, 0.5], ["Y", "4i", 0, 0, 0.3302], ["Y", "4j", 0.5, 0, 0.1599], ["Al", "4h", 0, 0.2279, 0.5], ["Al", "8l", 0, 0.2608, 0.1717]], "relaxed_in": "r²SCAN", "starting_structure": "a calculated one from the Alexandria database"}, "values": {"filled_shells": {"La 5d": {"electrons_per_atom": 2.5, "centre_eV": -2.1, "lower_mark_eV": -5.2, "upper_mark_eV": -0.4}, "La 4f": {"electrons_per_atom": 0.2, "centre_eV": -1.19, "lower_mark_eV": -3.1, "upper_mark_eV": -0.2}, "Y 4d": {"electrons_per_atom": 2.2, "centre_eV": -2.11, "lower_mark_eV": -5.1, "upper_mark_eV": -0.4}, "Al 3p": {"electrons_per_atom": 2.1, "centre_eV": -2.14, "lower_mark_eV": -4.8, "upper_mark_eV": -0.8}}, "states_at_the_fermi_level_per_eV_per_atom": 0.37, "mean_states_per_eV_per_atom_in_ranges_from_the_fermi_level": {"−1.5 to 0 eV": 0.58, "−0.3 to 0 eV": 0.35, "0 to 0.3 eV": 0.36, "0 to 1.5 eV": 0.95}, "shares_at_the_fermi_level_percent": {"Y 4d": 49, "Al 3p": 23, "La 5d": 11, "La 4f": 2, "the rest": 15}, "states_at_the_fermi_level_per_eV_per_atom_of_its_element": {"La 5d": 0.5, "La 4f": 0.097, "Y 4d": 0.43, "Al 3p": 0.17}}, "ground_state": {"method": "r²SCAN", "program": "our DFT code", "energy_above_hull_meV_per_atom": 54, "magnetic_order": "none"}, "notes_on_the_results": {"notes": ["Within 1.5 eV of the Fermi level the density of states, per eV and atom and averaged over about 0.1 eV, is highest (1.46) at +0.90 eV. Within 1.5 eV of the Fermi level it is lowest (0.32) at +0.10 eV."]}, "run_times": {"this_property": ["Our DFT code, r²SCAN single point with density of states (12 atoms, 7×7×7 k-mesh, 14×14×14 k-mesh for the density of states): 74 s on 16 vCPUs (AMD EPYC)."]}}